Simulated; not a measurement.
{"formula": "Ag(C6H6N4)(PF6)", "space_group": "P-1", "property": "electric field gradients and quadrupole couplings", "method": {"name": "r²SCAN+rVV10", "program": "dft", "known_error": "In our tests on 74 crystals, 83 quadrupole couplings of various elements lay typically 10% from the measured ones, and within 25% four times in five, though small ones can be far off."}, "notes": ["The gradients are for atoms at rest. Vzz is the tensor's principal value of largest size. A coupling is the size of eQVzz/h, for the isotope's tabulated quadrupole moment Q (Stone, IAEA, INDC(NDS)-0833, 2021). A site's number counts its element's sites in the structure's order.", "Our tests had no ²H, and no ¹⁴N in a molecule. Where water or a CH₃, NH₃ or NH₄ group turns, a measured coupling is an average, and can be far smaller.", "The remaining notes are on the crystal's structure and ground state.", "r²SCAN+rVV10 puts Cu's and Ag's filled d levels too high, so such a compound's gap is typically 0.6 to 1.1 eV too narrow, and can close."], "caution": "Some of these results are doubtful; see the notes after them.", "values": {"sites": {"Ag": {"Vzz_1e21_V_per_m2": -25.0, "asymmetry": 0.18}, "C1": {"Vzz_1e21_V_per_m2": -2.02, "asymmetry": 0.58}, "C2": {"Vzz_1e21_V_per_m2": -2.34, "asymmetry": 0.14}, "C3": {"Vzz_1e21_V_per_m2": 1.09, "asymmetry": 0.29}, "P": {"Vzz_1e21_V_per_m2": 0.45, "asymmetry": 0.75}, "N1": {"Vzz_1e21_V_per_m2": 7.44, "asymmetry": 0.49, "Vzz_axis": "at 57° to its shortest bond (to C)", "isotope": "14N", "quadrupole_coupling_size_MHz": 3.68, "highest_NQR_line_MHz": 3.21}, "N2": {"Vzz_1e21_V_per_m2": -6.52, "asymmetry": 0.86, "Vzz_axis": "at 89° to the line to its nearest atom, an H", "isotope": "14N", "quadrupole_coupling_size_MHz": 3.22, "highest_NQR_line_MHz": 3.11}, "H1": {"Vzz_1e21_V_per_m2": 2.87, "asymmetry": 0.09, "isotope": "2H", "quadrupole_coupling_size_MHz": 0.198, "highest_NQR_line_MHz": 0.153}, "H2": {"Vzz_1e21_V_per_m2": 2.96, "asymmetry": 0.09, "isotope": "2H", "quadrupole_coupling_size_MHz": 0.204, "highest_NQR_line_MHz": 0.158}, "H3": {"Vzz_1e21_V_per_m2": 3.39, "asymmetry": 0.17, "isotope": "2H", "quadrupole_coupling_size_MHz": 0.234, "highest_NQR_line_MHz": 0.186}, "F1": {"Vzz_1e21_V_per_m2": 19.2, "asymmetry": 0.02}, "F2": {"Vzz_1e21_V_per_m2": 18.8, "asymmetry": 0.07}, "F3": {"Vzz_1e21_V_per_m2": 18.8, "asymmetry": 0.02}}}, "structure": {"cell": {"a": 5.155, "b": 6.819, "c": 9.073, "alpha": 108.75, "beta": 105.8, "gamma": 111.23}, "sites": [["Ag", "1a", 0, 0, 0], ["C", "2i", 0.2451, 0.6408, 0.9475], ["C", "2i", 0.3592, 0.2087, 0.8004], ["C", "2i", 0.4747, 0.5992, 0.0337], ["P", "1h", 0.5, 0.5, 0.5], ["N", "2i", 0.2692, 0.8414, 0.053], ["N", "2i", 0.4901, 0.0703, 0.7943], ["H", "2i", 0.0658, 0.5367, 0.8156], ["H", "2i", 0.1647, 0.1649, 0.6884], ["H", "2i", 0.4228, 0.913, 0.6944], ["F", "2i", 0.1386, 0.3076, 0.4208], ["F", "2i", 0.4042, 0.6894, 0.4661], ["F", "2i", 0.4873, 0.3979, 0.3093]], "relaxed_in": "r²SCAN+rVV10", "starting_structure": "a measured one from the Crystallography Open Database"}, "ground_state": {"method": "r²SCAN+rVV10", "program": "dft", "energy_above_hull_meV_per_atom": 193, "magnetic_order": "none"}, "notes_on_the_results": {"notes": ["By Löwdin's projections, N1's p orbital along the axis of Vzz holds 1.02 electrons, and the two across it 1.42 each on average; N2's p orbital along the axis of Vzz holds 1.50 electrons, and the two across it 1.18 each on average. These counts move charge from anions to cations, so they compare only between sites with like neighbours, and to about 0.03 electron. In our tests such counts followed large changes of a gradient, but not always those of about 10%.", "Where the asymmetry is near 1, Vzz's sign and axis say little.", "The remaining notes are on the crystal's structure and ground state.", "Its volume ends 7% smaller than in the measured structure from which it began. The calculation leaves out thermal and zero-point expansion.", "The crystal's relaxation began in space group P-1 with 48 atoms in the primitive cell, and ended within 0.03 Å of a smaller cell in that group."]}, "run_times": {"this_property": ["r²SCAN+rVV10 single point with electric field gradients (24 atoms, 160 k-points): 17 s on 16 vCPUs (AMD EPYC).", "r²SCAN+rVV10 single point (24 atoms, 160 k-points): 20 s on 16 vCPUs (AMD EPYC).", "Together these used 9.9 vCPU-minutes."]}}